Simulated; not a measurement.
{"formula": "In3SI7", "space_group": "P3m1", "property": "orbital make-up of the electronic states", "method": {"name": "r²SCAN+rVV10, with Löwdin's projections of the states", "program": "our DFT code", "known_error": "In our tests on 61 crystals, our DFT code and VASP agreed within 0.05 eV on a centre and 1 point on a share nine times in ten, but another choice of orbitals often changes a share by 10 to 60% of itself, and typically moves a centre by 0.1 eV, or by 0.3 for an early metal's d and 0.7 for a metal's p."}, "notes": ["Our DFT code projects the states on free atoms' orbitals, made orthogonal by Löwdin's method, and our own script averages over energy, so counts and shares are approximate.", "A shell's centre is the mean energy of the middle 80% of its filled states, over all its element's atoms, and its marks are the means around their 10% and 90% points. Its count includes its share of the bonds, so a formally empty shell has one too.", "Energies are from the valence-band top, and states are counted down to −17 eV. A shell may have gaps between its marks, so its centre is a mean and needn't be a level. Weight in a distant band can pull a mark far out, and the centre too.", "The shares of the highest filled and the lowest empty state are means over any states that are degenerate with them. Those within 0.3 eV can differ, since a flatter band nearby can outweigh that state.", "The rest of the states lies in shells that aren't named, such as most elements' outer s, or in no orbital, as between the atoms.", "These states are calculated without spin–orbit coupling, which would split I 5p and In 5p.", "The remaining notes are on the crystal's structure and ground state.", "The gap of a halide in r²SCAN+rVV10 is typically 25 to 35% too narrow, by our tests.", "With spin–orbit coupling a gap in r²SCAN+rVV10 is usually too narrow, so it needn't be nearer the real one than the gap without."], "structure": {"cell": {"a": 8.185, "c": 6.774}, "sites": [["In", "3d", 0.1549, 0.8451, 0], ["S", "1a", 0, 0, 0.1958], ["I", "1b", "1/3", "2/3", 0.7444], ["I", "3d", 0.5009, 0.4991, 0.2376], ["I", "3d", 0.8328, 0.1672, 0.7298]], "relaxed_in": "r²SCAN+rVV10", "starting_structure": "a calculated one from the Alexandria database"}, "values": {"filled_shells": {"In 5s": {"electrons_per_atom": 1.0, "centre_eV": -5.57, "lower_mark_eV": -11.3, "upper_mark_eV": -4.1}, "In 5p": {"electrons_per_atom": 1.6, "centre_eV": null, "lower_mark_eV": null, "upper_mark_eV": -1.7}, "S 3p": {"electrons_per_atom": 4.6, "centre_eV": -1.98, "lower_mark_eV": -4.8, "upper_mark_eV": -0.6}, "I 5p": {"electrons_per_atom": 5.2, "centre_eV": -1.55, "lower_mark_eV": -3.8, "upper_mark_eV": -0.3}}, "shares_within_0.3_eV_of_the_valence_band_top_percent": {"I 5p": 96, "S 3p": 2, "the rest": 1}, "shares_within_0.3_eV_of_the_conduction_band_bottom_percent": {"In 5s": 44, "I 5p": 37, "S 3p": 8, "In 5p": 4, "the rest": 6}, "shares_of_the_highest_filled_state_percent": {"I 5p": 98, "S 3p": 2, "the rest": 1}, "shares_of_the_lowest_empty_state_percent": {"In 5s": 46, "I 5p": 36, "S 3p": 9, "In 5p": 3, "the rest": 6}}, "ground_state": {"method": "r²SCAN+rVV10", "program": "our DFT code", "energy_above_hull_meV_per_atom": 21, "magnetic_order": "none"}, "notes_on_the_results": {"notes": ["Part of In 5p lies far down, among the s bands, which pull its lower mark down to −12.2 eV, and can pull its centre too, which comes out at −5.31 eV, so neither is given as a value."]}, "run_times": {"this_property": ["Our DFT code, r²SCAN+rVV10 single point with density of states (11 atoms, 4×4×4 k-mesh, 8×8×8 k-mesh for the density of states): 52 s on 16 vCPUs (Intel Xeon)."]}}